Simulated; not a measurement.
{"formula": "Ti3WNi2", "space_group": "P4/mmm", "property": "electric field gradients and quadrupole couplings", "method": {"name": "r²SCAN", "program": "our DFT code", "known_error": "In our tests on 74 crystals, 83 quadrupole couplings of various elements lay typically 10% from the measured ones, and within 25% four times in five, though small ones can be far off."}, "notes": ["The gradients are for atoms at rest. Vzz is the tensor's principal value of largest size. A coupling is the size of eQVzz/h, for the isotope's tabulated quadrupole moment Q (Stone, IAEA, INDC(NDS)-0833, 2021). A site's number counts its element's sites in the structure's order.", "Spin–orbit coupling is left out, which can move the gradients at and beside W. In our tests it moved some heavy elements' by next to nothing, and Bi's in Bi₂Se₃ by over half.", "The gradient at Ni is less sure than the known error says. In our repeats of gradients over 0.3 × 10²¹ V/m² that passed our other checks, our DFT code's and VASP's sizes differed by over a quarter at 17 of 48 sites of Ni and 12 of 44 of Ir, against 4% of all others.", "We haven't compared a gradient at W with measurement, so the known error doesn't cover it."], "caution": "Some of these results are doubtful; see the notes after them.", "values": {"sites": {"Ti1": {"Vzz_1e21_V_per_m2": 2.43, "asymmetry": 0.0, "Vzz_axis": "along c", "isotope": "49Ti", "quadrupole_coupling_size_MHz": 14.5, "highest_NQR_line_MHz": 3.11}, "Ti2": {"Vzz_1e21_V_per_m2": 1.16, "asymmetry": 0.0, "Vzz_axis": "along c (towards a neighbouring Ti)", "isotope": "49Ti", "quadrupole_coupling_size_MHz": 6.94, "highest_NQR_line_MHz": 1.49}, "W": {"Vzz_1e21_V_per_m2": 26.2, "asymmetry": 0.0}, "Ni": {"Vzz_1e21_V_per_m2": -1.8, "asymmetry": 0.0, "isotope": "61Ni", "quadrupole_coupling_size_MHz": 7.07, "highest_NQR_line_MHz": 3.53}}}, "structure": {"cell": {"a": 3.106, "c": 8.874}, "sites": [["Ti", "1a", 0, 0, 0], ["Ti", "2g", 0, 0, 0.3272], ["W", "1d", 0.5, 0.5, 0.5], ["Ni", "2h", 0.5, 0.5, 0.1528]], "relaxed_in": "r²SCAN", "starting_structure": "a calculated one from the Alexandria database"}, "ground_state": {"method": "r²SCAN", "program": "our DFT code", "energy_above_hull_meV_per_atom": 67, "magnetic_order": "none"}, "notes_on_the_results": {"notes": ["At W and Ni, a coarser mesh of k-points may change the gradient by up to a quarter, or by 0.04 × 10²¹ V/m² where it is small."]}, "run_times": {"this_property": ["Our DFT code, r²SCAN single point with electric field gradients (6 atoms, 4,732 k-points): 14 s on 16 vCPUs (AMD EPYC).", "Our DFT code, r²SCAN single point with electric field gradients (6 atoms, 2,000 k-points): 24 s on 4 vCPUs (AMD EPYC).", "Together these used 5.3 vCPU-minutes."]}}